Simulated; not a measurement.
{"formula": "Ba2Si3O8", "space_group": "P2_1", "property": "point defect", "of": {"defect": "interstitial Ba"}, "method": {"name": "r²SCAN supercell at one k-point, searched from several starting structures in PBEsol, relaxed in VASP, given its energies by single points in our DFT code, corrected for its size, and set against HSE06's band edges, with VASP's changes of energy in a larger supercell of 208 atoms", "program": "VASP 6.6.1 for the supercells' structures, with our DFT code for their energies, our DFT code for the band edges and the permittivity, and pydefect 0.10.1 for the correction", "known_error": "This sort of defect wasn't checked systematically, but donors' levels deeper than 0.1 eV were 0.4 eV from measured ones on average, and anion vacancies' 0.6 eV; formation energies were 0.5 eV off for Schottky and Frenkel pairs, nearly all in halides, and a like calculation of neutral oxygen vacancies was 0.8 eV off; those tests had no larger supercell. All those tests but the oxygen vacancies' had VASP's energies for the supercells, and not our DFT code's. The cells weren't relaxed again in our DFT code, which would usually change the energies only slightly."}, "notes": ["Charges from +2 to 0 were calculated, in a supercell of 104 atoms whose images lie 9.4 Å apart. There, at one mean-value k-point, away from Γ, VASP relaxed 65 defect structures with PBEsol, and then, with r²SCAN, the best at each charge that the defect held. A relaxation stops, often at its first step in the second functional, once it is predicted to gain under 4 meV more in the first or 8 meV in the second, and that gain is counted. One that runs out of steps may have up to 50 meV left. The size correction (after Kumagai and Oba) uses a static permittivity of 6.8 to 10.0 by axis.", "The remaining notes are on the crystal's structure and ground state.", "The gap in r²SCAN is typically 20 to 30% too narrow, by our tests."], "caution": "Some of these results are doubtful; see the notes after them.", "values": {"host_band_gap_eV": 6.28, "stable_charges": [2, 0], "further_charges_may_be_stable": true, "transition_levels": [{"charges": "+2/0", "above_valence_band_eV": 4.79, "below_conduction_band_eV": 1.49}], "formation_energy_with_fermi_level_at_valence_band_top_eV": {"+2": -4.88, "+1": 0.55, "0": 4.71}, "formation_energy_with_fermi_level_in_mid_gap_eV": 1.41, "growth_for_these_energies": {"favours_the_defect": "most", "chemical_potentials_from_elements_at_0_K_eV": {"Ba": -2.43}, "in_equilibrium_with": ["elemental Si", "solid BaSiO₃ from the Materials Project"]}, "opposite_growth": {"chemical_potentials_from_elements_at_0_K_eV": {"Ba": -5.92}, "in_equilibrium_with": ["O₂ gas at 1000 K and 1 bar", "solid BaSi₂O₅ from the Materials Project"], "adds_to_formation_energy_eV": 3.49}}, "structure": {"cell": {"a": 12.47, "b": 4.693, "c": 13.992, "beta": 93.49}, "sites": [["Ba", "2a", 0.0819, 0, 0.1107], ["Ba", "2a", 0.083, 0.9547, 0.6112], ["Ba", "2a", 0.356, 0.4678, 0.5308], ["Ba", "2a", 0.3568, 0.4554, 0.0329], ["Si", "2a", 0.1498, 0.0221, 0.3886], ["Si", "2a", 0.1506, 0.9311, 0.8884], ["Si", "2a", 0.2236, 0.4323, 0.7752], ["Si", "2a", 0.224, 0.5289, 0.2758], ["Si", "2a", 0.4715, 0.5256, 0.812], ["Si", "2a", 0.475, 0.5268, 0.3123], ["O", "2a", 0.0293, 0.9531, 0.4153], ["O", "2a", 0.0309, 0.0097, 0.9152], ["O", "2a", 0.1409, 0.6031, 0.8424], ["O", "2a", 0.1469, 0.356, 0.3475], ["O", "2a", 0.184, 0.8576, 0.2898], ["O", "2a", 0.1898, 0.1003, 0.7923], ["O", "2a", 0.213, 0.4494, 0.1659], ["O", "2a", 0.2135, 0.499, 0.6644], ["O", "2a", 0.2352, 0.9539, 0.9787], ["O", "2a", 0.2347, 0.9815, 0.4778], ["O", "2a", 0.3428, 0.49, 0.8272], ["O", "2a", 0.3457, 0.4971, 0.3253], ["O", "2a", 0.4649, 0.9468, 0.5886], ["O", "2a", 0.4657, 0.9443, 0.0901], ["O", "2a", 0.4962, 0.8587, 0.7855], ["O", "2a", 0.4986, 0.3592, 0.7136]], "relaxed_in": "r²SCAN", "starting_structure": "a calculated one from the Materials Project"}, "ground_state": {"method": "r²SCAN", "program": "our DFT code", "energy_above_hull_meV_per_atom": 0, "magnetic_order": "none"}, "notes_on_the_results": {"notes": ["Aligned by the mean electrostatic potential, HSE06's valence-band top lies 0.80 eV below r²SCAN's, and its conduction-band bottom 0.31 eV above r²SCAN's, whose gap is 5.17 eV with the supercell's settings. Unless it is said below, a deep level stays put while those edges move, so its depth changes by that edge's shift.", "The formation energies and levels are from single points in our DFT code with r²SCAN, at the same k-point, on the structures that VASP relaxed: the perfect cell's and the defect's at charges of +2, +1 and 0. The elements' energies are our DFT code's too, as the chemical potentials are. The structures, the spins, the orbitals that decide which states count and the changes in the larger supercell are VASP's. So are r²SCAN's own gap and band edges above.", "With r²SCAN, VASP also relaxed the states that are stable or nearly so in a larger supercell, of 208 atoms whose images lie 15.6 Å apart, and corrected them likewise. That changed their energies by −0.15 eV at +2, −0.16 eV at +1 and −1.12 eV at 0. The results include those changes, while the structures and any other state's energy are the first cell's. Counting from the valence-band top, the first cell alone gave (+2/0) at 5.28 eV. A still larger cell might move (+2/0) and the formation energy by up to as much again, either way.", "The level (+2/0) takes more than one electron at once (negative U), and there the charge +1 lies 0.63 eV higher.", "At a charge of +2, it has 7 O at 2.50 to 2.85 Å and 1 Si at 3.04 Å. At a charge of 0, it has 8 O at 2.49 to 2.94 Å and 1 Si at 2.96 Å, and one O atom has moved 0.8 Å off its site.", "From its element at 0 K, whatever else that would form, it costs 2.43 eV less.", "No run was made at a negative charge, since the search stops where PBEsol shows no level of the defect's own for more electrons, so such a state isn't ruled out.", "O₂ is taken as no richer than at 1000 K and 1 bar, and all else is at 0 K. With the Fermi level less than 2.44 eV above the valence-band top its energy is below zero, so it would form until it had pushed the Fermi level back.", "Only its likeliest places were calculated, so a lower one may have been missed. At a charge of 0 the larger supercell changed the energy by far more than is usual, so the two cells may have relaxed to different structures, and the energies and levels there are less sure. Only the nearest neighbours are listed, so longer bonds may be left out. HSE06 often makes so wide a gap too narrow, by a few tenths of an eV or, in the widest, by over 2 eV, so levels may lie further from one edge or both than is given, and one just inside the true gap may be missed. The edges' error also passes into the formation energies of charged states, and of those with a shallow or localised carrier."]}, "run_times": {"this_property": ["Our DFT code, r²SCAN single point (52 atoms, 12 k-points): 16 s on 16 vCPUs (AMD EPYC).", "Our DFT code, r²SCAN single point, 4 runs (1 k-point): from 24 s (104 atoms) to 87 s (105 atoms) on 4 vCPUs (Intel Xeon), summing to 4.0 min.", "Our DFT code, HSE06 single point with band energies (52 atoms, 6 k-points, bands at 6 k-points): 6.8 min on 32 vCPUs (AMD EPYC).", "Our DFT code, r²SCAN single point with band energies (52 atoms, 30 k-points, bands at 4 k-points): 24 s on 16 vCPUs (AMD EPYC).", "Our DFT code, r²SCAN DFPT Γ-point phonons, permittivity and Born charges with their ground state (52 atoms, 12 k-points, further k-points of its own for the field's response): 7.2 min on 16 vCPUs (AMD EPYC).", "pydefect, finite-size charge corrections, 38 runs: 2 to 5 s each on 4 vCPUs, summing to 2.0 min.", "Its runs, timed or not, include those on the perfect crystal, and any on an element, but not those behind its hull of competing phases."]}}